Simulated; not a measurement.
{"formula": "SrMoO3", "space_group": "C2/m", "property": "Bader charges", "method": {"name": "r²SCAN+U (U = 2.7 eV on Mo), with Bader's analysis of the density", "program": "our DFT code", "known_error": "In our tests on over 100 crystals, our DFT code's and VASP's mean charges of an element differed by 0.01 e in the median, and by about 0.3 e at most, in perchlorates, where our DFT code's match a calculation with all the electrons."}, "notes": ["A Bader charge is not an oxidation state: in a salt it's usually smaller, and in an alloy it also counts how the atoms share the space.", "Our own script averages the atoms' charges, and gives any maximum of the density on a bond between two like atoms of a non-metal or metalloid to those atoms.", "The remaining notes are on the crystal's structure and ground state.", "The gap in r²SCAN+U may be too narrow, but a U on Mo or W can also open a gap in a crystal that is really a metal.", "r²SCAN+U can choose the wrong magnetic order, or give one to a crystal that really has none.", "With a U, an order of the d orbitals can distort a crystal far more than it really does."], "caution": "The crystal's structure or ground state is in some doubt; see the notes after the results.", "structure": {"cell": {"a": 7.875, "b": 8.085, "c": 5.596, "beta": 133.93}, "sites": [["Sr", "4i", 0.2489, 0, 0.4987], ["Mo", "4e", 0.25, 0.25, 0], ["O", "4g", 0, 0.2219, 0], ["O", "4h", 0, 0.2145, 0.5], ["O", "4i", 0.3063, 0, 0.0577]], "relaxed_in": "r²SCAN+U (U = 2.7 eV on Mo)", "starting_structure": "a calculated one from the Materials Project"}, "values": {"mean_charges_e": {"Sr": 1.63, "Mo": 2.33, "O": -1.32}, "mean_basin_volumes_Å3": {"Sr": 15.9, "Mo": 10.2, "O": 12.7}}, "ground_state": {"method": "r²SCAN+U", "program": "our DFT code", "energy_above_hull_meV_per_atom": 9, "magnetic_order": "antiferromagnetic"}, "notes_on_the_results": {"notes": ["The remaining notes are on the crystal's structure and ground state.", "The crystal's relaxation began in space group Imma with 10 atoms in the primitive cell, and didn't keep that symmetry.", "The crystal lies 9 meV per atom above another structure of this formula, one from the Materials Project in space group P-1.", "Against the structure on which the magnetic orders were first compared, the lowest one's relaxation strains the crystal by up to 1.3% and shifts atoms by up to 0.08 Å."]}, "run_times": {"this_property": ["Our DFT code, r²SCAN+U single point with Bader charges (20 atoms, 150 k-points, spin-polarised): 29 s on 16 vCPUs (AMD EPYC)."]}}